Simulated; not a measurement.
{"step": "Al(CH3)ClI* → Al(CH3)Cl* + I*", "face": "Al₃Ti(110)", "about": "Part of a network of reactions for the thermal atomic layer deposition of Al3Ti on itself. The slab was cut from the crystal at rev-vdW-DF2's lattice (a = 3.833, c = 8.610 Å), and is 8.1 Å thick, with its lowest 57% of atoms held and Al outermost. In rev-vdW-DF2 it had the lowest surface energy of 23 endings of 9 low-index faces that aren't polar, each in its smallest cell, at chemical potentials midway between those of the film's equilibria with its two neighbouring solids. In rev-vdW-DF2's tests of this slab with Cl, CO and an adatom, a finer k-mesh than the energies' moved an energy of adsorption by up to 0.03 eV (1.9%), a wider cell (where the site was the same) by 0.007 eV (0.5%), and more held layers by 0.07 eV (4.5%), where the percentages are of those energies' mean size.", "method": "Plane-wave PAW DFT in our DFT code. rev-vdW-DF2 made the structures and vibrations, from starts that learned potentials proposed, and r²SCAN+rVV10, optB88-vdW and RPBE are single points on those structures. optB88-vdW is close kin to rev-vdW-DF2, so their agreement shows little, and RPBE has no dispersion, so it binds large fragments too weakly. A star marks what is adsorbed. Each fragment is alone in its cell on a clean face, where a film that grows is crowded and rough. Energies are electronic, with no zero-point energy unless they say so. The slab is Al66Ti18, with its lowest 48 atoms held, in a cell of 1.40 nm² by 25 Å, with a dipole correction. Its k-mesh is 2×2 shifted for structures and 3×3 shifted for energies, which are extrapolated from a Gaussian smearing of 0.2 eV. Each energy had a search for lower electronic states. rev-vdW-DF2's also tested for a magnet, and the other methods have spin only where it found one. Wavenumbers are with the slab held still, so by the reduced mass the stretch of a bond to one of its atoms is too low, by up to about half where that atom is much the lighter. Reactants and products are each at their lowest found, and apart, from runs that aren't among those timed here. Free molecules and solids were relaxed in rev-vdW-DF2 too, in cells and meshes of their own, and each method has one cutoff for them and the slab. Atoms count as bonded within 1.22 times the sum of their covalent radii plus 0.1 Å, and hollows of different stacking aren't told apart.", "search": "The learned potential PET-MAD began 18 scans and 40 guesses with the bonds half made, and refined the lowest, which it also tried at 24 other places. Another learned potential climbed from 32 copies of the lowest tops. DFT tried 2 of the lowest paths, and a lower one may exist. Moves between sites and conformers are taken to be faster than the step. One calculator jumped between all these structures, which is the likely cause of any warning on its trajectory's energy.", "known_errors": ["Against 15 barriers of small molecules on Ru, Rh, Ir and NiAl, derived from measurements (three are those of functionals that match molecular beams, one of them RPBE), the mean absolute error was 0.41 eV (46% of the mean size) in rev-vdW-DF2, 0.50 (55%) in r²SCAN+rVV10, 0.35 (39%) in optB88-vdW and 0.16 (18%) in RPBE. On average rev-vdW-DF2 put the 7 from the gas 0.56 eV (77%) too low, the 5 splittings on the surface 0.29 eV (31%) too low and the 3 recombinations 0.28 eV (22%) too high. In rev-vdW-DF2, 29 differences between them of over 0.2 eV (0.87 on average) were 58% off, and 86% had the right sign. So rev-vdW-DF2 missed our pass mark (0.2 eV and 25%, with differences under 50% off and 85% right in sign). RPBE met it. Trends between faces are barely tested. No measured case had a halogen, a precursor or a large ligand, or was on Mo or a silicide.", "In all 26 whole reactions that were checked against tabulated enthalpies (of metal halides, carbonyls and RuO₄), all four methods put the way from the gaseous precursor to the film too far uphill, by a mean 1.6 to 1.9 eV a molecule (47% to 57% of the mean size). Their spread doesn't show this error, and how it's shared among the steps is unknown.", "A random 162 steps were searched again on PET-MAD alone, about three times as hard and from another seed. In rev-vdW-DF2 its top was over 0.1 eV lower (about 14% of a typical barrier) in 24, and that much higher in 11. Only 10 of the lower ones were converged saddles that lead to the products, and those were at most 0.5 eV lower.", "As a test of the program alone, VASP made r²SCAN+rVV10 single points on the same structures for 1099 steps of smaller fragments without spin. Its barriers differed from our DFT code's by a mean 0.004 eV (0.6% of their mean size), and by at most 0.03."], "outcome": "The top is a saddle that was converged on DFT's forces, with a negative curvature along its mode. DFT relaxations from its two sides gave the structures before and after it. Those could stop at 0.05 eV/Å, so either may be a shelf and no true minimum.", "top_above_the_reactants_eV": {"rev-vdW-DF2": 0.02, "r²SCAN+rVV10": 0.02, "optB88-vdW": 0.03, "RPBE": 0.03, "range": "0.01 eV, of values near zero (0.01 eV without RPBE)"}, "top_above_the_free_molecule_eV": {"rev-vdW-DF2": -1.87, "r²SCAN+rVV10": -1.96, "optB88-vdW": -1.85, "RPBE": -0.96, "range": "1.00 eV, 60% of their mean size (0.11 eV without RPBE)", "signs": "agree"}, "reaction_energy_eV": {"rev-vdW-DF2": 0.05, "r²SCAN+rVV10": 0.04, "optB88-vdW": 0.06, "RPBE": -0.03, "range": "0.09 eV, of values near zero (0.02 eV without RPBE)", "signs": "too near zero to tell"}, "rates": {"about": "By transition-state theory, at kT/h over the highest in free energy of the top and the two sides, with no tunnelling, diffusion or count of equivalent paths. Where two fragments meet, a constant is per site, and is to be multiplied by both coverages. The adsorbate's atoms vibrate harmonically on a rigid slab, with imaginary modes and those under 50 cm⁻¹ raised to that, which understates the entropy of what is loosely bound.", "°C": [200, 300, 400], "forward": {"rev-vdW-DF2_zero_point_change_to_the_top_eV": 0.0, "rev-vdW-DF2_prefactor_over_the_top_at_300_°C_per_s": "1.5e+12", "log10_rate_constant_per_s": {"rev-vdW-DF2": [12.0, 12.0, 12.1], "r²SCAN+rVV10": [12.0, 12.0, 12.0], "optB88-vdW": [11.9, 12.0, 12.0], "RPBE": [11.9, 12.0, 12.0], "range": [0.1, 0.0, 0.1], "range_without_RPBE": [0.1, 0.0, 0.1]}}, "backward": {"rev-vdW-DF2_zero_point_change_to_the_top_eV": 0.0, "rev-vdW-DF2_prefactor_over_the_top_at_300_°C_per_s": "7.4e+11", "log10_rate_constant_per_s": {"rev-vdW-DF2": [12.2, 12.1, 12.1], "r²SCAN+rVV10": [12.0, 12.0, 12.0], "optB88-vdW": [12.2, 12.2, 12.1], "RPBE": [11.2, 11.3, 11.4], "range": [1.0, 0.9, 0.7], "range_without_RPBE": [0.2, 0.2, 0.1]}}, "from_the_gas": {"about": "Of an ideal gas that is trapped at every collision, and then either leaves or takes this step, on 15 sites a nm².", "collisions_per_site_and_s_at_10_Pa": [5600.0, 5100.0, 4700.0], "log10_chance_per_collision": {"rev-vdW-DF2": [0.0, 0.0, 0.0], "r²SCAN+rVV10": [0.0, 0.0, 0.0], "optB88-vdW": [0.0, 0.0, 0.0], "RPBE": [0.0, 0.0, 0.0], "range": [0.0, 0.0, 0.0], "range_without_RPBE": [0.0, 0.0, 0.0]}}}, "in_rev-vdW-DF2": {"apart": {"Al(CH3)ClI*": "Al to 4 Al and 1 Ti; Cl to 1 Al; I to 1 Al", "Al(CH3)Cl*": "Al to 4 Al and 1 Ti; Cl to 1 Al", "I*": "I to 2 Al"}, "along_the_path": {"before": {"eV_against_the_top_on_the_structures_mesh": -0.02, "parting_Al1–I7_Å": 2.94, "bonded": "Al to 4 Al and 1 Ti; Cl to 1 Al; I to 1 Al"}, "top": {"eV_against_the_top_on_the_structures_mesh": 0.0, "parting_Al1–I7_Å": 3.17, "bonded": "Al to 4 Al and 1 Ti; Cl to 1 Al; I to 1 Al"}, "after": {"eV_against_the_top_on_the_structures_mesh": -0.03, "parting_Al1–I7_Å": 3.7, "bonded": "Al to 4 Al and 1 Ti; Cl to 1 Al; I to 2 Al"}}, "at_the_top": {"bonds_to_the_slab_Å": {"Al1–Ti(s)": [2.73], "Al1–Al(s)": [2.94, 2.95, 2.96, 3.01], "Cl6–Al(s)": [2.35], "I7–Al(s)": [2.71]}, "own_bonds_Å": {"Al1–C2": 1.98, "C2–H3": 1.1, "C2–H4": 1.1, "C2–H5": 1.1, "Al1–Cl6": 2.42, "Al1–I7": 3.17}, "bader_charge_e": -1.09, "bader_charges_e": {"Al1": 1.16, "C2": -0.71, "H3": -0.01, "H4": -0.01, "H5": 0.01, "Cl6": -0.88, "I7": -0.67}, "work_function_eV": {"clean": 4.3, "with_it": 4.62}, "d_band_centre_of_the_bonded_atoms_when_clean_eV": 1.23, "largest_move_of_a_slab_atom_Å": 0.12, "wavenumbers_cm-1": "22i 26 61 74 94 98 109 132 160 174 205 276 600 636 649 1169 1386 1391 2918 2991 3010", "structure_Å": "Al1 0.00 0.00 1.48; C2 -1.22 -0.41 2.98; H3 -1.38 -1.49 3.10; H4 -2.20 0.06 2.81; H5 -0.81 -0.03 3.93; Cl6 1.30 1.80 2.42; I7 2.16 -2.00 2.66; Ti(s) 0.03 -0.02 -1.25; Al(s) -1.36 -2.20 -0.06; Al(s) 1.44 2.16 0.11; Al(s) 1.39 -2.18 0.06; Al(s) -1.35 2.13 -0.07"}}, "notes": ["No barrier was sought between the gas and its adsorbed state.", "In optB88-vdW the top lies below the reactants or the products, so the barrier is only the rise to the higher of those."], "run_times": ["a search for a fragment's poses with the learned potential PET-MAD (91 atoms): 413 s on 16 vCPUs (AMD EPYC).", "a search for a step's saddles with the learned potential PET-MAD (91 atoms): 687 s on 16 vCPUs (Intel Xeon).", "rev-vdW-DF2 search for a saddle and its ends in our DFT code, with the learned potential PET-MAD choosing the steps (91 atoms): 322 s on 16 vCPUs (AMD EPYC).", "rev-vdW-DF2 relaxation of a slab in our DFT code (84 atoms): 22 s on 16 vCPUs (AMD EPYC).", "rev-vdW-DF2 single point on a slab in our DFT code, with a search for lower electronic states, 3 runs (84 to 91 atoms): 16 to 300 s each on 16 vCPUs (AMD EPYC, Intel Xeon).", "r²SCAN+rVV10 single point on a slab in our DFT code, with a search for lower electronic states, 2 runs (84 to 91 atoms): 87 to 145 s each on 16 vCPUs (AMD EPYC).", "optB88-vdW single point on a slab in our DFT code, with a search for lower electronic states, 2 runs (84 to 91 atoms): 23 to 43 s each on 16 vCPUs (AMD EPYC).", "RPBE single point on a slab in our DFT code, with a search for lower electronic states, 2 runs (84 to 91 atoms): 21 to 49 s each on 16 vCPUs (AMD EPYC, Intel Xeon).", "searches for saddles and their ends with a learned potential, and not DFT (91 atoms): 7 s on one shared H100.", "rev-vdW-DF2 force constants of an adsorbate by finite differences in our DFT code, 2 runs (91 atoms): 343 to 475 s each on 16 vCPUs (Intel Xeon)."]}